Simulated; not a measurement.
{"formula": "Y3MgRu", "space_group": "Fmmm", "property": "relaxed structure and formation energy", "method": {"name": "r²SCAN", "program": "dft", "known_error": "On alloys and other crystals with few anions or none in our tests, it missed measured formation enthalpies by 0.05 eV per atom and volumes by 1.5% on average. Its competing phases and elements may have used any of our builds. Put on one zero, their energies agreed within 0.13 meV per atom in nine of ten, but about one magnetic run in fifty ended in another state."}, "notes": ["A learned potential took the relaxation's first steps, and DFT finished it. No distortion of lower symmetry was looked for, except any that an order of spins or orbitals brings, so the crystal may be unstable against one.", "The hull is built from a list of measured and predicted phases of these elements, in the same method. Most of those were relaxed by a learned potential and then loosely by DFT, which in a few left the potential's cell as it was.", "In our tests the cohesive energies of 22 transition metals missed by 0.4 eV per atom on average, and a compound carries its elements' errors in proportion.", "The states at the Fermi level are averaged over about 0.1 eV.", "A label such as Y1 counts that element's sites, in the structure's order.", "The formation energy is relative to hcp Y (ferromagnetic in r²SCAN, unlike the real metal; the moments lower that metal by about 40 meV per Y atom), hcp Mg and hcp Ru.", "Our list of phases has no other structure of this formula, so none was compared."], "caution": "Some of these results are doubtful; see the notes after them.", "values": {"formation_energy_eV_per_atom": -0.228, "energy_above_hull_meV_per_atom": 30, "cohesive_energy_eV_per_atom": 4.3, "band_gap_eV": 0.0, "states_at_fermi_level_per_eV_per_atom": 0.93, "unenhanced_sommerfeld_coefficient_mJ_per_K2_per_mol_of_atoms": 2.19, "density_g_per_cm3": 4.97, "volume_Å3_per_atom": 26.18, "magnetic_order": "ferromagnetic", "kind_of_order_is_decided_in_this_method": false, "net_moment_μB_per_formula_unit": 0.21, "dimensions_of_bonding": 3, "is_polar": false, "nearest_neighbours_Å": {"Mg–Mg": 2.73, "Y–Ru": 2.81}, "neighbours": {"Y1": "4 Ru at 3.05 Å, 6 Y (2 at 3.35, 2 at 3.52 and 2 at 3.60 Å) and 2 Mg at 3.57 Å", "Y2": "2 Ru at 2.81 Å (72° apart), 2 Mg at 3.27 Å and 5 Y at 3.35 to 3.65 Å", "Mg": "1 Mg at 2.73 Å and 6 Y (4 at 3.27 and 2 at 3.57 Å)", "Ru": "8 Y (4 at 2.81 and 4 at 3.05 Å) and 2 Ru at 3.29 Å"}, "lowest_mixture_of_other_formulas": [{"formula": "Y5Ru2", "space_group": "C2/c", "share_of_atoms": 0.7, "formation_energy_eV_per_atom": -0.323, "structure_is_from": "the Materials Project"}, {"formula": "YMg2", "space_group": "P6_3/mmc", "share_of_atoms": 0.3, "formation_energy_eV_per_atom": -0.108, "structure_is_from": "the Materials Project"}], "energy_above_that_mixture_meV_per_atom": 30}, "structure": {"cell": {"a": 6.58, "b": 9.852, "c": 16.154}, "sites": [["Y", "8i", 0, 0, 0.2045], ["Y", "16m", 0, 0.1949, 0.3871], ["Mg", "8g", 0.2078, 0, 0], ["Ru", "8f", 0.25, 0.25, 0.25]], "relaxed_in": "r²SCAN", "before_relaxation": {"source": "a calculated one from the Alexandria database", "space_group": "Fmmm", "cell": {"a": 6.574, "b": 9.839, "c": 16.258}, "sites": [["Y", "8i", 0, 0, 0.2031], ["Y", "16m", 0, 0.1924, 0.3877], ["Mg", "8g", 0.2077, 0, 0], ["Ru", "8f", 0.25, 0.25, 0.25]]}}, "notes_on_the_results": {"notes": ["Its moments are too faint for the states to be ranked, so the kind of order isn't decided.", "In a separate calculation of its elastic constants at 0 K, a strain lowered the structure's energy, so it came out mechanically unstable. These values are for it undistorted.", "DFT often gives a metal weak moments that the real one lacks, so this one's may not be real."]}, "run_times": {"relaxation_and_ground_state": ["The learned potential PET-MAD, first guess at the structure, which DFT may not use (10 atoms): 16 s on 4 vCPUs (AMD EPYC).", "r²SCAN single point, 7 runs (10 atoms): from 10 s (135 k-points, light settings) to 47 s (135 k-points, spin-polarised, light settings) on 4 vCPUs (AMD EPYC), summing to 3.8 min.", "r²SCAN single point, 4 runs (spin-polarised): from 14 s (20 atoms, 72 k-points, light settings) to 26 s (10 atoms, 324 k-points) on 16 vCPUs (AMD EPYC), summing to 79 s.", "r²SCAN relaxation (10 atoms, 189 k-points, spin-polarised, 5 steps): 28 s on 16 vCPUs (AMD EPYC).", "r²SCAN single point with band energies (10 atoms, 324 k-points, bands at 147 k-points, spin-polarised): 38 s on 16 vCPUs (AMD EPYC).", "Together these used 55 vCPU-minutes."]}}